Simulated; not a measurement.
{"formula": "Hf6MnTe2", "space_group": "P-62m", "property": "Bader charges", "method": {"name": "r²SCAN, with Bader's analysis of the density", "program": "our DFT code", "known_error": "In our tests on over 100 crystals, our DFT code's and VASP's mean charges of an element differed by 0.01 e in the median, and by about 0.3 e at most, in perchlorates, where our DFT code's match a calculation with all the electrons."}, "notes": ["A Bader charge is not an oxidation state: in a salt it's usually smaller, and in an alloy it also counts how the atoms share the space.", "Our own script averages the atoms' charges, and gives any maximum of the density on a bond between two like atoms of a non-metal or metalloid to those atoms.", "Electrons between the atoms, as in an electride, count as an atom's unless the density has a maximum there.", "The values leave out spin–orbit coupling.", "The remaining notes are on the crystal's structure and ground state.", "r²SCAN can give a metal moments that are too large, or that the real one lacks, and can choose the wrong order."], "values": {"mean_charges_e": {"Hf": 0.86, "Mn": -1.77, "Te": -1.7}, "mean_basin_volumes_Å3": {"Hf": 18.0, "Mn": 20.2, "Te": 28.9}}, "structure": {"cell": {"a": 7.687, "c": 3.632}, "sites": [["Hf", "3f", 0.4013, 0, 0], ["Hf", "3g", 0.7595, 0, 0.5], ["Mn", "1a", 0, 0, 0], ["Te", "2d", "1/3", "2/3", 0.5]], "relaxed_in": "r²SCAN", "starting_structure": "a calculated one from the Open Quantum Materials Database"}, "ground_state": {"method": "r²SCAN", "program": "our DFT code", "energy_above_hull_meV_per_atom": 35, "magnetic_order": "ferromagnetic"}, "run_times": {"this_property": ["Our DFT code, r²SCAN single point with Bader charges (9 atoms, 672 k-points, spin-polarised): 7.5 min on 4 vCPUs (Intel Xeon)."]}}